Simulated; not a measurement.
{"formula": "Fe5Si3O12", "space_group": "Cc", "property": "infrared spectrum", "method": {"name": "r²SCAN+U (U = 2.5 eV on Fe), from the harmonic vibrations at Γ and the Born charges, with those charges from Berry phases, and with the electronic permittivity in HSE06", "program": "dft", "known_error": "In our tests of r²SCAN on 200 measured infrared and Raman lines of 41 crystals, half of the frequencies were within 1.6% and nine in ten within 7%, soft ones worst, but no intensity was compared with a measurement; none of those tests was on a magnet."}, "notes": ["In our tests HSE06's electronic permittivity was 5% below the measured one in MnO, and 7 to 25% below PBEsol+U's in four oxides.", "By symmetry, the optical modes are 118A′ + 119A″, seen in both Raman and infrared spectra.", "Only a few kinds of bond are examined in naming a mode's motion, so it may also stretch others.", "The magnetic order has less symmetry than the atoms, and the modes are averaged over its domains, so any splitting that it causes is left out.", "The lines are at their harmonic, transverse frequencies. Stability away from Γ wasn't calculated. Intensities are areas, averaged over directions and for a mole of the formula as it's written. A relative one has the largest as 100. Brackets give the direction of the field that is absorbed. Only the main shares of the kinetic energy are given.", "The remaining notes are on the crystal's structure and ground state.", "The crystal's structure is within 0.1 Å of space group R-3c.", "In our tests on oxides, the gap in r²SCAN with a U missed measured ones by 0.5 eV on average, and was about as often too wide as too narrow.", "r²SCAN+U can choose the wrong magnetic order, or give one to a crystal that really has none.", "With a U, an order of the d orbitals can distort a crystal far more than it really does."], "structure": {"cell": {"a": 11.749, "b": 16.626, "c": 10.156, "beta": 125.18}, "sites": [["Fe", "4a", 0, 0.0005, 0], ["Fe", "4a", 0, 0.1262, 0.7489], ["Fe", "4a", 0.0018, 0.3731, 0.253], ["Fe", "4a", 0.0626, 0.314, 0.6226], ["Fe", "4a", 0.19, 0.0632, 0.3768], ["Fe", "4a", 0.2509, 0.2501, 0.9999], ["Fe", "4a", 0.2519, 0.2495, 0.5013], ["Fe", "4a", 0.3112, 0.437, 0.6244], ["Fe", "4a", 0.4421, 0.1868, 0.3762], ["Fe", "4a", 0.4998, 0.0007, 0.5002], ["Si", "4a", 0.0613, 0.1877, 0.1251], ["Si", "4a", 0.1888, 0.4367, 0.8766], ["Si", "4a", 0.2495, 0.3759, 0.2489], ["Si", "4a", 0.2506, 0.1236, 0.7497], ["Si", "4a", 0.311, 0.0633, 0.1244], ["Si", "4a", 0.4402, 0.3133, 0.8775], ["O", "4a", 0.0016, 0.0976, 0.1177], ["O", "4a", 0.0506, 0.2588, 0.4158], ["O", "4a", 0.0838, 0.208, 0.9837], ["O", "4a", 0.0867, 0.3939, 0.1019], ["O", "4a", 0.1164, 0.4915, 0.4148], ["O", "4a", 0.1355, 0.3458, 0.8781], ["O", "4a", 0.1446, 0.0493, 0.7131], ["O", "4a", 0.1463, 0.0482, 0.9808], ["O", "4a", 0.1472, 0.4382, 0.6924], ["O", "4a", 0.1805, 0.1963, 0.7892], ["O", "4a", 0.2061, 0.1878, 0.3068], ["O", "4a", 0.2308, 0.3542, 0.3928], ["O", "4a", 0.2675, 0.1443, 0.6042], ["O", "4a", 0.2967, 0.3124, 0.6946], ["O", "4a", 0.322, 0.304, 0.211], ["O", "4a", 0.3504, 0.0613, 0.3074], ["O", "4a", 0.3535, 0.4528, 0.0191], ["O", "4a", 0.3544, 0.4509, 0.2865], ["O", "4a", 0.3653, 0.154, 0.1231], ["O", "4a", 0.3843, 0.0084, 0.5872], ["O", "4a", 0.4139, 0.1048, 0.8947], ["O", "4a", 0.417, 0.2945, 0.0187], ["O", "4a", 0.4536, 0.2399, 0.5934], ["O", "4a", 0.4985, 0.4035, 0.8822]], "relaxed_in": "r²SCAN+U (U = 2.5 eV on Fe)", "starting_structure": "a calculated one from the Materials Project"}, "values": {"infrared_active_lines": 237, "strongest_line_cm-1": 835, "its_intensity_km_per_mol": 1609, "total_intensity_km_per_mol": 16613, "highest_polar_longitudinal_frequency_cm-1": 1013, "lines": [{"frequency_cm-1": 75, "symmetry": "A′ (⊥ b)", "relative_intensity": 5, "raman_active": true, "kinetic_energy": "Fe 82%"}, {"frequency_cm-1": 78, "symmetry": "A″ (∥ b)", "relative_intensity": 6, "raman_active": true, "kinetic_energy": "Fe 84%"}, {"frequency_cm-1": 84, "symmetry": "A′ (⊥ b)", "relative_intensity": 6, "raman_active": true, "kinetic_energy": "Fe 68%, O 24%"}, {"frequency_cm-1": 84, "symmetry": "A″ (∥ b)", "relative_intensity": 0, "raman_active": true, "kinetic_energy": "Fe 95%"}, {"frequency_cm-1": 89, "symmetry": "A′ (⊥ b)", "relative_intensity": 0, "raman_active": true, "kinetic_energy": "Fe 87%"}, {"frequency_cm-1": 91, "symmetry": "A′ (⊥ b)", "relative_intensity": 0, "raman_active": true, "kinetic_energy": "Fe 93%"}, {"frequency_cm-1": 91, "symmetry": "A″ (∥ b)", "relative_intensity": 0, "raman_active": true, "kinetic_energy": "Fe 90%"}, {"frequency_cm-1": 93, "symmetry": "A″ (∥ b)", "relative_intensity": 0, "raman_active": true, "kinetic_energy": "Fe 90%"}, {"frequency_cm-1": 94, "symmetry": "A′ (⊥ b)", "relative_intensity": 0, "raman_active": true, "kinetic_energy": "Fe 86%"}, {"frequency_cm-1": 96, "symmetry": "A′ (⊥ b)", "relative_intensity": 0, "raman_active": true, "kinetic_energy": "Fe 69%, O 24%"}, {"frequency_cm-1": 101, "symmetry": "A″ (∥ b)", "relative_intensity": 0, "raman_active": true, "kinetic_energy": "Fe 54%, O 36%"}, {"frequency_cm-1": 102, "symmetry": "A′ (⊥ b)", "relative_intensity": 0, "raman_active": true, "kinetic_energy": "O 48%, Fe 37%"}, {"frequency_cm-1": 107, "symmetry": "A′ (⊥ b)", "relative_intensity": 0, "raman_active": true, "kinetic_energy": "Fe 90%"}, {"frequency_cm-1": 109, "symmetry": "A″ (∥ b)", "relative_intensity": 0, "raman_active": true, "kinetic_energy": "Fe 85%"}, {"frequency_cm-1": 110, "symmetry": "A″ (∥ b)", "relative_intensity": 0, "raman_active": true, "kinetic_energy": "Fe 95%"}, {"frequency_cm-1": 113, "symmetry": "A′ (⊥ b)", "relative_intensity": 0, "raman_active": true, "kinetic_energy": "Fe 62%, O 36%"}, {"frequency_cm-1": 114, "symmetry": "A″ (∥ b)", "relative_intensity": 2, "raman_active": true, "kinetic_energy": "Fe 93%"}, {"frequency_cm-1": 115, "symmetry": "A′ (⊥ b)", "relative_intensity": 2, "raman_active": true, "kinetic_energy": "Fe 88%"}, {"frequency_cm-1": 116, "symmetry": "A″ (∥ b)", "relative_intensity": 3, "raman_active": true, "kinetic_energy": "Fe 93%"}, {"frequency_cm-1": 117, "symmetry": "A″ (∥ b)", "relative_intensity": 6, "raman_active": true, "kinetic_energy": "Fe 88%"}, {"frequency_cm-1": 118, "symmetry": "A′ (⊥ b)", "relative_intensity": 7, "raman_active": true, "kinetic_energy": "Fe 86%"}, {"frequency_cm-1": 119, "symmetry": "A″ (∥ b)", "relative_intensity": 2, "raman_active": true, "kinetic_energy": "Fe 95%"}, {"frequency_cm-1": 120, "symmetry": "A′ (⊥ b)", "relative_intensity": 4, "raman_active": true, "kinetic_energy": "Fe 93%"}, {"frequency_cm-1": 124, "symmetry": "A′ (⊥ b)", "relative_intensity": 16, "raman_active": true, "kinetic_energy": "Fe 70%, O 22%", "motion": "stretches Fe–O"}, {"frequency_cm-1": 125, "symmetry": "A″ (∥ b)", "relative_intensity": 0, "raman_active": true, "kinetic_energy": "Fe 94%"}, {"frequency_cm-1": 146, "symmetry": "A″ (∥ b)", "relative_intensity": 0, "raman_active": true, "kinetic_energy": "O 48%, Fe 41%"}, {"frequency_cm-1": 147, "symmetry": "A′ (⊥ b)", "relative_intensity": 0, "raman_active": true, "kinetic_energy": "O 54%, Fe 36%"}, {"frequency_cm-1": 149, "symmetry": "A′ (⊥ b)", "relative_intensity": 0, "raman_active": true, "kinetic_energy": "Fe 50%, O 39%"}, {"frequency_cm-1": 150, "symmetry": "A″ (∥ b)", "relative_intensity": 0, "raman_active": true, "kinetic_energy": "Fe 44%, O 44%"}, {"frequency_cm-1": 150, "symmetry": "A″ (∥ b)", "relative_intensity": 0, "raman_active": true, "kinetic_energy": "Fe 48%, O 41%"}, {"frequency_cm-1": 151, "symmetry": "A′ (⊥ b)", "relative_intensity": 0, "raman_active": true, "kinetic_energy": "O 68%, Fe 17%, Si 15%"}, {"frequency_cm-1": 154, "symmetry": "A″ (∥ b)", "relative_intensity": 0, "raman_active": true, "kinetic_energy": "O 66%, Fe 17%, Si 16%", "motion": "shifts SiO₄ groups"}, {"frequency_cm-1": 154, "symmetry": "A′ (⊥ b)", "relative_intensity": 0, "raman_active": true, "kinetic_energy": "O 56%, Fe 30%"}, {"frequency_cm-1": 156, "symmetry": "A″ (∥ b)", "relative_intensity": 0, "raman_active": true, "kinetic_energy": "Fe 44%, O 42%"}, {"frequency_cm-1": 156, "symmetry": "A′ (⊥ b)", "relative_intensity": 0, "raman_active": true, "kinetic_energy": "Fe 92%"}, {"frequency_cm-1": 158, "symmetry": "A″ (∥ b)", "relative_intensity": 2, "raman_active": true, "kinetic_energy": "Fe 65%, O 27%"}, {"frequency_cm-1": 159, "symmetry": "A′ (⊥ b)", "relative_intensity": 2, "raman_active": true, "kinetic_energy": "Fe 59%, O 33%"}, {"frequency_cm-1": 161, "symmetry": "A′ (⊥ b)", "relative_intensity": 0, "raman_active": true, "kinetic_energy": "Fe 64%, O 28%"}, {"frequency_cm-1": 163, "symmetry": "A″ (∥ b)", "relative_intensity": 0, "raman_active": true, "kinetic_energy": "Fe 63%, O 28%"}, {"frequency_cm-1": 166, "symmetry": "A″ (∥ b)", "relative_intensity": 0, "raman_active": true, "kinetic_energy": "Fe 48%, O 35%, Si 17%"}, {"frequency_cm-1": 166, "symmetry": "A′ (⊥ b)", "relative_intensity": 0, "raman_active": true, "kinetic_energy": "Fe 49%, O 34%, Si 17%"}, {"frequency_cm-1": 167, "symmetry": "A″ (∥ b)", "relative_intensity": 0, "raman_active": true, "kinetic_energy": "Fe 48%, O 34%, Si 18%"}, {"frequency_cm-1": 168, "symmetry": "A′ (⊥ b)", "relative_intensity": 2, "raman_active": true, "kinetic_energy": "Fe 76%, O 16%"}, {"frequency_cm-1": 168, "symmetry": "A″ (∥ b)", "relative_intensity": 0, "raman_active": true, "kinetic_energy": "Fe 50%, O 33%, Si 17%"}, {"frequency_cm-1": 169, "symmetry": "A′ (⊥ b)", "relative_intensity": 0, "raman_active": true, "kinetic_energy": "Fe 51%, O 32%, Si 17%"}, {"frequency_cm-1": 184, "symmetry": "A′ (⊥ b)", "relative_intensity": 0, "raman_active": true, "kinetic_energy": "Fe 75%, O 19%"}, {"frequency_cm-1": 184, "symmetry": "A″ (∥ b)", "relative_intensity": 0, "raman_active": true, "kinetic_energy": "Fe 75%, O 19%"}, {"frequency_cm-1": 187, "symmetry": "A′ (⊥ b)", "relative_intensity": 0, "raman_active": true, "kinetic_energy": "O 49%, Fe 48%"}, {"frequency_cm-1": 193, "symmetry": "A″ (∥ b)", "relative_intensity": 0, "raman_active": true, "kinetic_energy": "Fe 54%, O 38%"}, {"frequency_cm-1": 193, "symmetry": "A′ (⊥ b)", "relative_intensity": 0, "raman_active": true, "kinetic_energy": "Fe 55%, O 37%"}, {"frequency_cm-1": 199, "symmetry": "A″ (∥ b)", "relative_intensity": 0, "raman_active": true, "kinetic_energy": "O 76%, Fe 19%", "motion": "turns SiO₄ groups"}, {"frequency_cm-1": 205, "symmetry": "A′ (⊥ b)", "relative_intensity": 0, "raman_active": true, "kinetic_energy": "O 73%"}, {"frequency_cm-1": 205, "symmetry": "A′ (⊥ b)", "relative_intensity": 0, "raman_active": true, "kinetic_energy": "O 51%, Fe 44%"}, {"frequency_cm-1": 205, "symmetry": "A″ (∥ b)", "relative_intensity": 0, "raman_active": true, "kinetic_energy": "Fe 53%, O 45%"}, {"frequency_cm-1": 206, "symmetry": "A″ (∥ b)", "relative_intensity": 0, "raman_active": true, "kinetic_energy": "Fe 56%, O 29%, Si 15%"}, {"frequency_cm-1": 209, "symmetry": "A′ (⊥ b)", "relative_intensity": 0, "raman_active": true, "kinetic_energy": "O 59%, Fe 25%, Si 16%"}, {"frequency_cm-1": 209, "symmetry": "A″ (∥ b)", "relative_intensity": 0, "raman_active": true, "kinetic_energy": "O 71%, Si 17%"}, {"frequency_cm-1": 210, "symmetry": "A″ (∥ b)", "relative_intensity": 0, "raman_active": true, "kinetic_energy": "O 52%, Fe 31%, Si 17%"}, {"frequency_cm-1": 211, "symmetry": "A′ (⊥ b)", "relative_intensity": 0, "raman_active": true, "kinetic_energy": "O 55%, Fe 30%, Si 16%"}, {"frequency_cm-1": 213, "symmetry": "A′ (⊥ b)", "relative_intensity": 0, "raman_active": true, "kinetic_energy": "Fe 68%, O 28%"}, {"frequency_cm-1": 214, "symmetry": "A″ (∥ b)", "relative_intensity": 0, "raman_active": true, "kinetic_energy": "Fe 89%"}, {"frequency_cm-1": 215, "symmetry": "A″ (∥ b)", "relative_intensity": 0, "raman_active": true, "kinetic_energy": "Fe 82%, O 16%"}, {"frequency_cm-1": 216, "symmetry": "A′ (⊥ b)", "relative_intensity": 0, "raman_active": true, "kinetic_energy": "Fe 71%, O 25%", "motion": "stretches Fe–O"}, {"frequency_cm-1": 226, "symmetry": "A″ (∥ b)", "relative_intensity": 0, "raman_active": true, "kinetic_energy": "Fe 80%, O 18%"}, {"frequency_cm-1": 234, "symmetry": "A″ (∥ b)", "relative_intensity": 0, "raman_active": true, "kinetic_energy": "Fe 61%, O 36%"}, {"frequency_cm-1": 235, "symmetry": "A′ (⊥ b)", "relative_intensity": 0, "raman_active": true, "kinetic_energy": "Fe 64%, O 35%"}, {"frequency_cm-1": 235, "symmetry": "A″ (∥ b)", "relative_intensity": 0, "raman_active": true, "kinetic_energy": "Fe 50%, O 46%"}, {"frequency_cm-1": 236, "symmetry": "A′ (⊥ b)", "relative_intensity": 0, "raman_active": true, "kinetic_energy": "O 57%, Fe 36%"}, {"frequency_cm-1": 236, "symmetry": "A″ (∥ b)", "relative_intensity": 0, "raman_active": true, "kinetic_energy": "Fe 52%, O 43%"}, {"frequency_cm-1": 237, "symmetry": "A″ (∥ b)", "relative_intensity": 0, "raman_active": true, "kinetic_energy": "O 65%, Fe 29%"}, {"frequency_cm-1": 237, "symmetry": "A′ (⊥ b)", "relative_intensity": 0, "raman_active": true, "kinetic_energy": "O 64%, Fe 30%"}, {"frequency_cm-1": 240, "symmetry": "A′ (⊥ b)", "relative_intensity": 0, "raman_active": true, "kinetic_energy": "Fe 49%, O 44%"}, {"frequency_cm-1": 246, "symmetry": "A″ (∥ b)", "relative_intensity": 0, "raman_active": true, "kinetic_energy": "O 77%, Si 18%", "motion": "stretches Fe–O"}, {"frequency_cm-1": 253, "symmetry": "A′ (⊥ b)", "relative_intensity": 0, "raman_active": true, "kinetic_energy": "O 77%, Si 20%"}, {"frequency_cm-1": 253, "symmetry": "A″ (∥ b)", "relative_intensity": 0, "raman_active": true, "kinetic_energy": "O 77%, Si 20%"}, {"frequency_cm-1": 257, "symmetry": "A″ (∥ b)", "relative_intensity": 0, "raman_active": true, "kinetic_energy": "O 67%, Fe 21%"}, {"frequency_cm-1": 257, "symmetry": "A′ (⊥ b)", "relative_intensity": 0, "raman_active": true, "kinetic_energy": "O 61%, Fe 31%"}, {"frequency_cm-1": 258, "symmetry": "A′ (⊥ b)", "relative_intensity": 0, "raman_active": true, "kinetic_energy": "O 63%, Fe 26%"}, {"frequency_cm-1": 259, "symmetry": "A″ (∥ b)", "relative_intensity": 0, "raman_active": true, "kinetic_energy": "O 68%, Fe 24%"}, {"frequency_cm-1": 261, "symmetry": "A′ (⊥ b)", "relative_intensity": 1, "raman_active": true, "kinetic_energy": "Fe 65%, O 33%"}, {"frequency_cm-1": 262, "symmetry": "A″ (∥ b)", "relative_intensity": 2, "raman_active": true, "kinetic_energy": "Fe 64%, O 34%"}, {"frequency_cm-1": 268, "symmetry": "A″ (∥ b)", "relative_intensity": 0, "raman_active": true, "kinetic_energy": "O 73%, Fe 19%", "motion": "stretches Fe–O"}, {"frequency_cm-1": 277, "symmetry": "A′ (⊥ b)", "relative_intensity": 47, "raman_active": true, "kinetic_energy": "O 56%, Fe 37%", "motion": "stretches Fe–O"}, {"frequency_cm-1": 277, "symmetry": "A″ (∥ b)", "relative_intensity": 40, "raman_active": true, "kinetic_energy": "O 61%, Fe 32%", "motion": "stretches Fe–O"}, {"frequency_cm-1": 277, "symmetry": "A′ (⊥ b)", "relative_intensity": 50, "raman_active": true, "kinetic_energy": "O 56%, Fe 38%", "motion": "stretches Fe–O"}, {"frequency_cm-1": 284, "symmetry": "A″ (∥ b)", "relative_intensity": 0, "raman_active": true, "kinetic_energy": "O 86%", "motion": "turns SiO₄ groups"}, {"frequency_cm-1": 284, "symmetry": "A′ (⊥ b)", "relative_intensity": 0, "raman_active": true, "kinetic_energy": "O 87%", "motion": "turns SiO₄ groups"}, {"frequency_cm-1": 286, "symmetry": "A″ (∥ b)", "relative_intensity": 0, "raman_active": true, "kinetic_energy": "O 76%, Si 16%"}, {"frequency_cm-1": 288, "symmetry": "A″ (∥ b)", "relative_intensity": 11, "raman_active": true, "kinetic_energy": "O 67%, Fe 17%, Si 16%", "motion": "stretches Fe–O"}, {"frequency_cm-1": 288, "symmetry": "A′ (⊥ b)", "relative_intensity": 8, "raman_active": true, "kinetic_energy": "O 68%, Fe 16%, Si 16%"}, {"frequency_cm-1": 292, "symmetry": "A′ (⊥ b)", "relative_intensity": 4, "raman_active": true, "kinetic_energy": "O 51%, Fe 43%"}, {"frequency_cm-1": 292, "symmetry": "A″ (∥ b)", "relative_intensity": 2, "raman_active": true, "kinetic_energy": "O 49%, Fe 46%"}, {"frequency_cm-1": 294, "symmetry": "A′ (⊥ b)", "relative_intensity": 0, "raman_active": true, "kinetic_energy": "O 73%", "motion": "stretches Fe–O"}, {"frequency_cm-1": 295, "symmetry": "A″ (∥ b)", "relative_intensity": 0, "raman_active": true, "kinetic_energy": "O 73%, Si 16%", "motion": "stretches Fe–O"}, {"frequency_cm-1": 295, "symmetry": "A″ (∥ b)", "relative_intensity": 0, "raman_active": true, "kinetic_energy": "O 66%, Si 24%", "motion": "shifts SiO₄ groups"}, {"frequency_cm-1": 296, "symmetry": "A′ (⊥ b)", "relative_intensity": 3, "raman_active": true, "kinetic_energy": "O 64%, Si 23%", "motion": "shifts SiO₄ groups"}, {"frequency_cm-1": 297, "symmetry": "A′ (⊥ b)", "relative_intensity": 0, "raman_active": true, "kinetic_energy": "O 68%, Si 31%", "motion": "shifts SiO₄ groups"}, {"frequency_cm-1": 306, "symmetry": "A″ (∥ b)", "relative_intensity": 0, "raman_active": true, "kinetic_energy": "O 75%, Si 24%"}, {"frequency_cm-1": 306, "symmetry": "A′ (⊥ b)", "relative_intensity": 2, "raman_active": true, "kinetic_energy": "O 75%, Si 23%"}, {"frequency_cm-1": 309, "symmetry": "A′ (⊥ b)", "relative_intensity": 1, "raman_active": true, "kinetic_energy": "O 77%, Si 19%"}, {"frequency_cm-1": 312, "symmetry": "A′ (⊥ b)", "relative_intensity": 26, "raman_active": true, "kinetic_energy": "O 47%, Fe 44%"}, {"frequency_cm-1": 313, "symmetry": "A″ (∥ b)", "relative_intensity": 3, "raman_active": true, "kinetic_energy": "O 70%, Si 26%"}, {"frequency_cm-1": 314, "symmetry": "A″ (∥ b)", "relative_intensity": 22, "raman_active": true, "kinetic_energy": "O 49%, Fe 37%"}, {"frequency_cm-1": 314, "symmetry": "A′ (⊥ b)", "relative_intensity": 26, "raman_active": true, "kinetic_energy": "O 46%, Fe 42%"}, {"frequency_cm-1": 315, "symmetry": "A″ (∥ b)", "relative_intensity": 4, "raman_active": true, "kinetic_energy": "O 70%, Si 19%"}, {"frequency_cm-1": 316, "symmetry": "A′ (⊥ b)", "relative_intensity": 6, "raman_active": true, "kinetic_energy": "O 68%, Si 19%"}, {"frequency_cm-1": 321, "symmetry": "A″ (∥ b)", "relative_intensity": 0, "raman_active": true, "kinetic_energy": "O 62%, Si 37%", "motion": "shifts SiO₄ groups"}, {"frequency_cm-1": 327, "symmetry": "A″ (∥ b)", "relative_intensity": 0, "raman_active": true, "kinetic_energy": "O 60%, Fe 39%", "motion": "stretches Fe–O"}, {"frequency_cm-1": 328, "symmetry": "A′ (⊥ b)", "relative_intensity": 1, "raman_active": true, "kinetic_energy": "Fe 61%, O 38%", "motion": "stretches Fe–O"}, {"frequency_cm-1": 333, "symmetry": "A″ (∥ b)", "relative_intensity": 0, "raman_active": true, "kinetic_energy": "O 66%, Fe 29%", "motion": "stretches Fe–O"}, {"frequency_cm-1": 333, "symmetry": "A′ (⊥ b)", "relative_intensity": 0, "raman_active": true, "kinetic_energy": "O 66%, Fe 30%", "motion": "stretches Fe–O"}, {"frequency_cm-1": 335, "symmetry": "A″ (∥ b)", "relative_intensity": 9, "raman_active": true, "kinetic_energy": "O 56%, Fe 32%", "motion": "stretches Fe–O"}, {"frequency_cm-1": 336, "symmetry": "A′ (⊥ b)", "relative_intensity": 10, "raman_active": true, "kinetic_energy": "O 57%, Fe 31%", "motion": "stretches Fe–O"}, {"frequency_cm-1": 337, "symmetry": "A″ (∥ b)", "relative_intensity": 0, "raman_active": true, "kinetic_energy": "O 89%", "motion": "stretches Fe–O"}, {"frequency_cm-1": 338, "symmetry": "A′ (⊥ b)", "relative_intensity": 0, "raman_active": true, "kinetic_energy": "O 87%", "motion": "stretches Fe–O"}, {"frequency_cm-1": 340, "symmetry": "A′ (⊥ b)", "relative_intensity": 0, "raman_active": true, "kinetic_energy": "O 85%", "motion": "stretches Fe–O"}, {"frequency_cm-1": 341, "symmetry": "A″ (∥ b)", "relative_intensity": 0, "raman_active": true, "kinetic_energy": "O 90%", "motion": "stretches Fe–O"}, {"frequency_cm-1": 341, "symmetry": "A′ (⊥ b)", "relative_intensity": 0, "raman_active": true, "kinetic_energy": "O 96%", "motion": "bends SiO₄ groups"}, {"frequency_cm-1": 342, "symmetry": "A″ (∥ b)", "relative_intensity": 0, "raman_active": true, "kinetic_energy": "O 91%", "motion": "bends SiO₄ groups"}, {"frequency_cm-1": 344, "symmetry": "A″ (∥ b)", "relative_intensity": 0, "raman_active": true, "kinetic_energy": "O 92%", "motion": "turns SiO₄ groups"}, {"frequency_cm-1": 344, "symmetry": "A′ (⊥ b)", "relative_intensity": 3, "raman_active": true, "kinetic_energy": "O 57%, Fe 28%, Si 15%", "motion": "stretches Fe–O"}, {"frequency_cm-1": 347, "symmetry": "A′ (⊥ b)", "relative_intensity": 0, "raman_active": true, "kinetic_energy": "O 85%"}, {"frequency_cm-1": 350, "symmetry": "A′ (⊥ b)", "relative_intensity": 0, "raman_active": true, "kinetic_energy": "O 76%, Si 23%"}, {"frequency_cm-1": 350, "symmetry": "A″ (∥ b)", "relative_intensity": 0, "raman_active": true, "kinetic_energy": "O 76%, Si 23%"}, {"frequency_cm-1": 354, "symmetry": "A′ (⊥ b)", "relative_intensity": 0, "raman_active": true, "kinetic_energy": "O 89%", "motion": "stretches Fe–O"}, {"frequency_cm-1": 366, "symmetry": "A″ (∥ b)", "relative_intensity": 0, "raman_active": true, "kinetic_energy": "O 71%, Si 16%"}, {"frequency_cm-1": 372, "symmetry": "A′ (⊥ b)", "relative_intensity": 0, "raman_active": true, "kinetic_energy": "O 70%, Si 20%", "motion": "stretches Fe–O"}, {"frequency_cm-1": 372, "symmetry": "A″ (∥ b)", "relative_intensity": 0, "raman_active": true, "kinetic_energy": "O 69%, Si 21%", "motion": "stretches Fe–O"}, {"frequency_cm-1": 380, "symmetry": "A′ (⊥ b)", "relative_intensity": 0, "raman_active": true, "kinetic_energy": "O 91%", "motion": "bends SiO₄ groups"}, {"frequency_cm-1": 384, "symmetry": "A″ (∥ b)", "relative_intensity": 0, "raman_active": true, "kinetic_energy": "O 54%, Fe 34%", "motion": "stretches Fe–O"}, {"frequency_cm-1": 385, "symmetry": "A′ (⊥ b)", "relative_intensity": 0, "raman_active": true, "kinetic_energy": "O 58%, Fe 35%", "motion": "stretches Fe–O"}, {"frequency_cm-1": 385, "symmetry": "A″ (∥ b)", "relative_intensity": 0, "raman_active": true, "kinetic_energy": "O 59%, Fe 34%", "motion": "stretches Fe–O"}, {"frequency_cm-1": 410, "symmetry": "A″ (∥ b)", "relative_intensity": 0, "raman_active": true, "kinetic_energy": "O 89%", "motion": "bends SiO₄ groups"}, {"frequency_cm-1": 411, "symmetry": "A″ (∥ b)", "relative_intensity": 0, "raman_active": true, "kinetic_energy": "O 91%", "motion": "bends SiO₄ groups"}, {"frequency_cm-1": 416, "symmetry": "A″ (∥ b)", "relative_intensity": 0, "raman_active": true, "kinetic_energy": "O 72%, Fe 23%", "motion": "stretches Fe–O"}, {"frequency_cm-1": 416, "symmetry": "A′ (⊥ b)", "relative_intensity": 0, "raman_active": true, "kinetic_energy": "O 72%, Fe 23%", "motion": "stretches Fe–O"}, {"frequency_cm-1": 419, "symmetry": "A′ (⊥ b)", "relative_intensity": 17, "raman_active": true, "kinetic_energy": "O 92%", "motion": "bends SiO₄ groups"}, {"frequency_cm-1": 419, "symmetry": "A″ (∥ b)", "relative_intensity": 17, "raman_active": true, "kinetic_energy": "O 92%", "motion": "bends SiO₄ groups"}, {"frequency_cm-1": 425, "symmetry": "A′ (⊥ b)", "relative_intensity": 17, "raman_active": true, "kinetic_energy": "O 93%", "motion": "bends SiO₄ groups"}, {"frequency_cm-1": 437, "symmetry": "A″ (∥ b)", "relative_intensity": 0, "raman_active": true, "kinetic_energy": "O 98%", "motion": "bends SiO₄ groups"}, {"frequency_cm-1": 438, "symmetry": "A′ (⊥ b)", "relative_intensity": 0, "raman_active": true, "kinetic_energy": "O 97%", "motion": "bends SiO₄ groups"}, {"frequency_cm-1": 438, "symmetry": "A″ (∥ b)", "relative_intensity": 0, "raman_active": true, "kinetic_energy": "O 97%", "motion": "bends SiO₄ groups"}, {"frequency_cm-1": 445, "symmetry": "A′ (⊥ b)", "relative_intensity": 0, "raman_active": true, "kinetic_energy": "O 93%", "motion": "bends SiO₄ groups"}, {"frequency_cm-1": 450, "symmetry": "A″ (∥ b)", "relative_intensity": 0, "raman_active": true, "kinetic_energy": "O 91%", "motion": "bends SiO₄ groups"}, {"frequency_cm-1": 450, "symmetry": "A′ (⊥ b)", "relative_intensity": 0, "raman_active": true, "kinetic_energy": "O 91%", "motion": "bends SiO₄ groups"}, {"frequency_cm-1": 459, "symmetry": "A″ (∥ b)", "relative_intensity": 0, "raman_active": true, "kinetic_energy": "O 92%", "motion": "bends SiO₄ groups"}, {"frequency_cm-1": 459, "symmetry": "A′ (⊥ b)", "relative_intensity": 0, "raman_active": true, "kinetic_energy": "O 92%", "motion": "bends SiO₄ groups"}, {"frequency_cm-1": 464, "symmetry": "A″ (∥ b)", "relative_intensity": 0, "raman_active": true, "kinetic_energy": "O 93%", "motion": "bends SiO₄ groups"}, {"frequency_cm-1": 475, "symmetry": "A′ (⊥ b)", "relative_intensity": 0, "raman_active": true, "kinetic_energy": "O 76%, Si 23%", "motion": "bends SiO₄ groups"}, {"frequency_cm-1": 475, "symmetry": "A″ (∥ b)", "relative_intensity": 0, "raman_active": true, "kinetic_energy": "O 77%, Si 22%", "motion": "bends SiO₄ groups"}, {"frequency_cm-1": 476, "symmetry": "A′ (⊥ b)", "relative_intensity": 1, "raman_active": true, "kinetic_energy": "O 71%, Si 22%", "motion": "bends SiO₄ groups"}, {"frequency_cm-1": 476, "symmetry": "A″ (∥ b)", "relative_intensity": 1, "raman_active": true, "kinetic_energy": "O 72%, Si 21%", "motion": "bends SiO₄ groups"}, {"frequency_cm-1": 480, "symmetry": "A′ (⊥ b)", "relative_intensity": 0, "raman_active": true, "kinetic_energy": "O 68%, Si 31%", "motion": "bends SiO₄ groups"}, {"frequency_cm-1": 480, "symmetry": "A′ (⊥ b)", "relative_intensity": 0, "raman_active": true, "kinetic_energy": "O 68%, Si 26%", "motion": "bends SiO₄ groups"}, {"frequency_cm-1": 481, "symmetry": "A″ (∥ b)", "relative_intensity": 0, "raman_active": true, "kinetic_energy": "O 71%, Si 28%", "motion": "bends SiO₄ groups"}, {"frequency_cm-1": 481, "symmetry": "A′ (⊥ b)", "relative_intensity": 0, "raman_active": true, "kinetic_energy": "O 71%, Si 26%", "motion": "bends SiO₄ groups"}, {"frequency_cm-1": 482, "symmetry": "A″ (∥ b)", "relative_intensity": 0, "raman_active": true, "kinetic_energy": "O 72%, Si 27%", "motion": "bends SiO₄ groups"}, {"frequency_cm-1": 486, "symmetry": "A′ (⊥ b)", "relative_intensity": 0, "raman_active": true, "kinetic_energy": "O 89%", "motion": "bends SiO₄ groups"}, {"frequency_cm-1": 486, "symmetry": "A″ (∥ b)", "relative_intensity": 0, "raman_active": true, "kinetic_energy": "O 90%", "motion": "bends SiO₄ groups"}, {"frequency_cm-1": 487, "symmetry": "A′ (⊥ b)", "relative_intensity": 0, "raman_active": true, "kinetic_energy": "O 92%", "motion": "bends SiO₄ groups"}, {"frequency_cm-1": 487, "symmetry": "A″ (∥ b)", "relative_intensity": 0, "raman_active": true, "kinetic_energy": "O 90%", "motion": "bends SiO₄ groups"}, {"frequency_cm-1": 510, "symmetry": "A″ (∥ b)", "relative_intensity": 25, "raman_active": true, "kinetic_energy": "O 61%, Si 26%", "motion": "bends SiO₄ groups"}, {"frequency_cm-1": 510, "symmetry": "A′ (⊥ b)", "relative_intensity": 26, "raman_active": true, "kinetic_energy": "O 61%, Si 26%", "motion": "bends SiO₄ groups"}, {"frequency_cm-1": 511, "symmetry": "A′ (⊥ b)", "relative_intensity": 21, "raman_active": true, "kinetic_energy": "O 63%, Si 25%", "motion": "bends SiO₄ groups"}, {"frequency_cm-1": 519, "symmetry": "A′ (⊥ b)", "relative_intensity": 0, "raman_active": true, "kinetic_energy": "O 100%", "motion": "stretches Fe–O"}, {"frequency_cm-1": 531, "symmetry": "A″ (∥ b)", "relative_intensity": 0, "raman_active": true, "kinetic_energy": "O 83%, Si 15%", "motion": "bends SiO₄ groups"}, {"frequency_cm-1": 535, "symmetry": "A″ (∥ b)", "relative_intensity": 0, "raman_active": true, "kinetic_energy": "O 87%", "motion": "bends SiO₄ groups"}, {"frequency_cm-1": 535, "symmetry": "A′ (⊥ b)", "relative_intensity": 0, "raman_active": true, "kinetic_energy": "O 87%", "motion": "bends SiO₄ groups"}, {"frequency_cm-1": 539, "symmetry": "A″ (∥ b)", "relative_intensity": 0, "raman_active": true, "kinetic_energy": "O 67%, Si 33%", "motion": "bends SiO₄ groups"}, {"frequency_cm-1": 553, "symmetry": "A′ (⊥ b)", "relative_intensity": 0, "raman_active": true, "kinetic_energy": "O 79%", "motion": "bends SiO₄ groups"}, {"frequency_cm-1": 553, "symmetry": "A″ (∥ b)", "relative_intensity": 0, "raman_active": true, "kinetic_energy": "O 78%", "motion": "bends SiO₄ groups"}, {"frequency_cm-1": 554, "symmetry": "A′ (⊥ b)", "relative_intensity": 0, "raman_active": true, "kinetic_energy": "O 89%", "motion": "bends SiO₄ groups"}, {"frequency_cm-1": 555, "symmetry": "A″ (∥ b)", "relative_intensity": 0, "raman_active": true, "kinetic_energy": "O 77%", "motion": "bends SiO₄ groups"}, {"frequency_cm-1": 556, "symmetry": "A′ (⊥ b)", "relative_intensity": 0, "raman_active": true, "kinetic_energy": "O 90%", "motion": "bends SiO₄ groups"}, {"frequency_cm-1": 557, "symmetry": "A″ (∥ b)", "relative_intensity": 0, "raman_active": true, "kinetic_energy": "O 90%", "motion": "bends SiO₄ groups"}, {"frequency_cm-1": 566, "symmetry": "A″ (∥ b)", "relative_intensity": 0, "raman_active": true, "kinetic_energy": "O 78%, Si 17%", "motion": "bends SiO₄ groups"}, {"frequency_cm-1": 567, "symmetry": "A′ (⊥ b)", "relative_intensity": 0, "raman_active": true, "kinetic_energy": "O 78%, Si 16%", "motion": "bends SiO₄ groups"}, {"frequency_cm-1": 567, "symmetry": "A″ (∥ b)", "relative_intensity": 0, "raman_active": true, "kinetic_energy": "O 79%", "motion": "bends SiO₄ groups"}, {"frequency_cm-1": 568, "symmetry": "A′ (⊥ b)", "relative_intensity": 0, "raman_active": true, "kinetic_energy": "O 75%, Si 23%", "motion": "bends SiO₄ groups"}, {"frequency_cm-1": 569, "symmetry": "A″ (∥ b)", "relative_intensity": 0, "raman_active": true, "kinetic_energy": "O 75%, Si 21%", "motion": "bends SiO₄ groups"}, {"frequency_cm-1": 579, "symmetry": "A′ (⊥ b)", "relative_intensity": 0, "raman_active": true, "kinetic_energy": "O 70%, Si 22%", "motion": "bends SiO₄ groups"}, {"frequency_cm-1": 579, "symmetry": "A″ (∥ b)", "relative_intensity": 0, "raman_active": true, "kinetic_energy": "O 69%, Si 22%", "motion": "bends SiO₄ groups"}, {"frequency_cm-1": 587, "symmetry": "A′ (⊥ b)", "relative_intensity": 0, "raman_active": true, "kinetic_energy": "O 71%, Si 21%", "motion": "bends SiO₄ groups"}, {"frequency_cm-1": 590, "symmetry": "A″ (∥ b)", "relative_intensity": 0, "raman_active": true, "kinetic_energy": "O 71%, Si 21%", "motion": "bends SiO₄ groups"}, {"frequency_cm-1": 590, "symmetry": "A′ (⊥ b)", "relative_intensity": 0, "raman_active": true, "kinetic_energy": "O 71%, Si 21%", "motion": "bends SiO₄ groups"}, {"frequency_cm-1": 597, "symmetry": "A″ (∥ b)", "relative_intensity": 0, "raman_active": true, "kinetic_energy": "O 80%, Si 20%", "motion": "bends SiO₄ groups"}, {"frequency_cm-1": 597, "symmetry": "A′ (⊥ b)", "relative_intensity": 0, "raman_active": true, "kinetic_energy": "O 80%, Si 20%", "motion": "bends SiO₄ groups"}, {"frequency_cm-1": 600, "symmetry": "A′ (⊥ b)", "relative_intensity": 0, "raman_active": true, "kinetic_energy": "O 80%, Si 19%", "motion": "bends SiO₄ groups"}, {"frequency_cm-1": 630, "symmetry": "A″ (∥ b)", "relative_intensity": 0, "raman_active": true, "kinetic_energy": "O 77%", "motion": "bends SiO₄ groups"}, {"frequency_cm-1": 835, "symmetry": "A′ (⊥ b)", "relative_intensity": 100, "raman_active": true, "kinetic_energy": "O 60%, Si 40%", "motion": "stretches Si–O antisymmetrically"}, {"frequency_cm-1": 837, "symmetry": "A″ (∥ b)", "relative_intensity": 13, "raman_active": true, "kinetic_energy": "O 70%, Si 30%", "motion": "stretches Si–O antisymmetrically"}, {"frequency_cm-1": 838, "symmetry": "A′ (⊥ b)", "relative_intensity": 67, "raman_active": true, "kinetic_energy": "O 61%, Si 38%", "motion": "stretches Si–O antisymmetrically"}, {"frequency_cm-1": 838, "symmetry": "A″ (∥ b)", "relative_intensity": 36, "raman_active": true, "kinetic_energy": "O 67%, Si 33%", "motion": "stretches Si–O antisymmetrically"}, {"frequency_cm-1": 839, "symmetry": "A″ (∥ b)", "relative_intensity": 7, "raman_active": true, "kinetic_energy": "O 62%, Si 38%", "motion": "stretches Si–O antisymmetrically"}, {"frequency_cm-1": 840, "symmetry": "A″ (∥ b)", "relative_intensity": 0, "raman_active": true, "kinetic_energy": "O 70%, Si 29%", "motion": "stretches Si–O antisymmetrically"}, {"frequency_cm-1": 841, "symmetry": "A′ (⊥ b)", "relative_intensity": 1, "raman_active": true, "kinetic_energy": "O 69%, Si 31%", "motion": "stretches Si–O antisymmetrically"}, {"frequency_cm-1": 841, "symmetry": "A′ (⊥ b)", "relative_intensity": 24, "raman_active": true, "kinetic_energy": "O 74%, Si 26%", "motion": "stretches Si–O"}, {"frequency_cm-1": 842, "symmetry": "A″ (∥ b)", "relative_intensity": 34, "raman_active": true, "kinetic_energy": "O 72%, Si 28%", "motion": "stretches Si–O"}, {"frequency_cm-1": 843, "symmetry": "A′ (⊥ b)", "relative_intensity": 6, "raman_active": true, "kinetic_energy": "O 93%", "motion": "stretches Si–O"}, {"frequency_cm-1": 844, "symmetry": "A″ (∥ b)", "relative_intensity": 10, "raman_active": true, "kinetic_energy": "O 89%", "motion": "stretches Si–O"}, {"frequency_cm-1": 850, "symmetry": "A′ (⊥ b)", "relative_intensity": 0, "raman_active": true, "kinetic_energy": "O 59%, Si 41%", "motion": "stretches Si–O antisymmetrically"}, {"frequency_cm-1": 852, "symmetry": "A′ (⊥ b)", "relative_intensity": 0, "raman_active": true, "kinetic_energy": "O 59%, Si 41%", "motion": "stretches Si–O antisymmetrically"}, {"frequency_cm-1": 853, "symmetry": "A″ (∥ b)", "relative_intensity": 0, "raman_active": true, "kinetic_energy": "O 59%, Si 40%", "motion": "stretches Si–O antisymmetrically"}, {"frequency_cm-1": 855, "symmetry": "A″ (∥ b)", "relative_intensity": 32, "raman_active": true, "kinetic_energy": "O 62%, Si 38%", "motion": "stretches Si–O antisymmetrically"}, {"frequency_cm-1": 856, "symmetry": "A′ (⊥ b)", "relative_intensity": 35, "raman_active": true, "kinetic_energy": "O 62%, Si 38%", "motion": "stretches Si–O antisymmetrically"}, {"frequency_cm-1": 858, "symmetry": "A″ (∥ b)", "relative_intensity": 0, "raman_active": true, "kinetic_energy": "O 95%", "motion": "stretches Si–O symmetrically"}, {"frequency_cm-1": 859, "symmetry": "A′ (⊥ b)", "relative_intensity": 3, "raman_active": true, "kinetic_energy": "O 89%", "motion": "stretches Si–O"}, {"frequency_cm-1": 859, "symmetry": "A″ (∥ b)", "relative_intensity": 0, "raman_active": true, "kinetic_energy": "O 93%", "motion": "stretches Si–O"}, {"frequency_cm-1": 860, "symmetry": "A′ (⊥ b)", "relative_intensity": 21, "raman_active": true, "kinetic_energy": "O 64%, Si 36%", "motion": "stretches Si–O antisymmetrically"}, {"frequency_cm-1": 864, "symmetry": "A′ (⊥ b)", "relative_intensity": 1, "raman_active": true, "kinetic_energy": "O 97%", "motion": "stretches Si–O symmetrically"}, {"frequency_cm-1": 865, "symmetry": "A′ (⊥ b)", "relative_intensity": 0, "raman_active": true, "kinetic_energy": "O 94%", "motion": "stretches Si–O symmetrically"}, {"frequency_cm-1": 865, "symmetry": "A″ (∥ b)", "relative_intensity": 0, "raman_active": true, "kinetic_energy": "O 95%", "motion": "stretches Si–O symmetrically"}, {"frequency_cm-1": 868, "symmetry": "A″ (∥ b)", "relative_intensity": 0, "raman_active": true, "kinetic_energy": "O 75%, Si 24%", "motion": "stretches Si–O"}, {"frequency_cm-1": 868, "symmetry": "A′ (⊥ b)", "relative_intensity": 0, "raman_active": true, "kinetic_energy": "O 71%, Si 27%", "motion": "stretches Si–O"}, {"frequency_cm-1": 869, "symmetry": "A″ (∥ b)", "relative_intensity": 0, "raman_active": true, "kinetic_energy": "O 72%, Si 27%", "motion": "stretches Si–O"}, {"frequency_cm-1": 883, "symmetry": "A″ (∥ b)", "relative_intensity": 0, "raman_active": true, "kinetic_energy": "O 59%, Si 41%", "motion": "stretches Si–O antisymmetrically"}, {"frequency_cm-1": 884, "symmetry": "A′ (⊥ b)", "relative_intensity": 0, "raman_active": true, "kinetic_energy": "O 59%, Si 41%", "motion": "stretches Si–O antisymmetrically"}, {"frequency_cm-1": 885, "symmetry": "A′ (⊥ b)", "relative_intensity": 0, "raman_active": true, "kinetic_energy": "O 74%, Si 26%", "motion": "stretches Si–O"}, {"frequency_cm-1": 887, "symmetry": "A′ (⊥ b)", "relative_intensity": 0, "raman_active": true, "kinetic_energy": "O 84%, Si 16%", "motion": "stretches Si–O"}, {"frequency_cm-1": 888, "symmetry": "A″ (∥ b)", "relative_intensity": 0, "raman_active": true, "kinetic_energy": "O 67%, Si 32%", "motion": "stretches Si–O antisymmetrically"}, {"frequency_cm-1": 890, "symmetry": "A′ (⊥ b)", "relative_intensity": 0, "raman_active": true, "kinetic_energy": "O 70%, Si 29%", "motion": "stretches Si–O antisymmetrically"}, {"frequency_cm-1": 891, "symmetry": "A″ (∥ b)", "relative_intensity": 0, "raman_active": true, "kinetic_energy": "O 69%, Si 30%", "motion": "stretches Si–O antisymmetrically"}, {"frequency_cm-1": 906, "symmetry": "A″ (∥ b)", "relative_intensity": 0, "raman_active": true, "kinetic_energy": "O 56%, Si 44%", "motion": "stretches Si–O antisymmetrically"}, {"frequency_cm-1": 906, "symmetry": "A′ (⊥ b)", "relative_intensity": 0, "raman_active": true, "kinetic_energy": "O 56%, Si 44%", "motion": "stretches Si–O antisymmetrically"}, {"frequency_cm-1": 921, "symmetry": "A′ (⊥ b)", "relative_intensity": 7, "raman_active": true, "kinetic_energy": "O 57%, Si 43%", "motion": "stretches Si–O antisymmetrically"}, {"frequency_cm-1": 922, "symmetry": "A″ (∥ b)", "relative_intensity": 0, "raman_active": true, "kinetic_energy": "O 56%, Si 44%", "motion": "stretches Si–O antisymmetrically"}, {"frequency_cm-1": 923, "symmetry": "A′ (⊥ b)", "relative_intensity": 46, "raman_active": true, "kinetic_energy": "O 59%, Si 41%", "motion": "stretches Si–O antisymmetrically"}, {"frequency_cm-1": 923, "symmetry": "A″ (∥ b)", "relative_intensity": 43, "raman_active": true, "kinetic_energy": "O 59%, Si 41%", "motion": "stretches Si–O antisymmetrically"}, {"frequency_cm-1": 924, "symmetry": "A′ (⊥ b)", "relative_intensity": 44, "raman_active": true, "kinetic_energy": "O 58%, Si 42%", "motion": "stretches Si–O antisymmetrically"}, {"frequency_cm-1": 926, "symmetry": "A′ (⊥ b)", "relative_intensity": 3, "raman_active": true, "kinetic_energy": "O 66%, Si 34%", "motion": "stretches Si–O antisymmetrically"}, {"frequency_cm-1": 927, "symmetry": "A″ (∥ b)", "relative_intensity": 2, "raman_active": true, "kinetic_energy": "O 66%, Si 34%", "motion": "stretches Si–O antisymmetrically"}, {"frequency_cm-1": 928, "symmetry": "A″ (∥ b)", "relative_intensity": 1, "raman_active": true, "kinetic_energy": "O 66%, Si 34%", "motion": "stretches Si–O antisymmetrically"}, {"frequency_cm-1": 980, "symmetry": "A″ (∥ b)", "relative_intensity": 0, "raman_active": true, "kinetic_energy": "O 56%, Si 43%", "motion": "stretches Si–O antisymmetrically"}, {"frequency_cm-1": 990, "symmetry": "A″ (∥ b)", "relative_intensity": 0, "raman_active": true, "kinetic_energy": "O 63%, Si 37%", "motion": "stretches Si–O antisymmetrically"}, {"frequency_cm-1": 1011, "symmetry": "A′ (⊥ b)", "relative_intensity": 0, "raman_active": true, "kinetic_energy": "O 60%, Si 40%", "motion": "stretches Si–O antisymmetrically"}, {"frequency_cm-1": 1012, "symmetry": "A″ (∥ b)", "relative_intensity": 0, "raman_active": true, "kinetic_energy": "O 60%, Si 39%", "motion": "stretches Si–O antisymmetrically"}, {"frequency_cm-1": 1013, "symmetry": "A′ (⊥ b)", "relative_intensity": 0, "raman_active": true, "kinetic_energy": "O 60%, Si 39%", "motion": "stretches Si–O antisymmetrically"}]}, "ground_state": {"method": "r²SCAN+U", "program": "dft", "energy_above_hull_meV_per_atom": 42, "magnetic_order": "ferrimagnetic"}, "notes_on_the_results": {"notes": ["The Born charges, as means over directions and each element's atoms, are 2.97 for Fe, 3.49 for Si and −2.11 for O. A line's dipole needn't follow from the mean Born charges, since their principal values run from 2.32 to 3.81 for Fe and from −2.86 to −1.69 for O.", "The remaining notes are on the crystal's structure and ground state.", "The crystal's relaxation began in space group Ia-3d with 80 atoms in the primitive cell, and didn't keep that symmetry."]}, "run_times": {"this_property": ["r²SCAN+U finite-difference Γ-point phonons with their ground state (80 atoms, 3×3×3 k-mesh, spin-polarised): 13 h on 16 vCPUs (AMD EPYC).", "r²SCAN+U single point with Berry-phase polarisation, 481 runs (80 atoms, 3×3×3 k-mesh, spin-polarised): 90 s to 8.5 min each on 16 vCPUs, summing to 20 h.", "HSE06 single point (80 atoms, 8 k-points, spin-polarised): 3.3 h on 16 vCPUs (AMD EPYC).", "HSE06 DFPT permittivity and Born charges with their ground state (80 atoms, 8 k-points, further k-points of its own for the field's response, spin-polarised): 59 min on 32 vCPUs (AMD EPYC).", "Together these used 600 vCPU-hours."]}}